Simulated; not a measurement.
{"formula": "Sn", "space_group": "Fd-3m", "property": "dilute substitutional solute", "of": {"solute": "Ge"}, "method": {"name": "r²SCAN supercell, relaxed in a fixed cell and corrected for its strain", "program": "dft", "known_error": "In pure non-magnetic metals, plain r²SCAN missed 22 measured heats of solution by 0.13 eV on average and up to 0.5, 32 changes of volume by 0.6 Å³ and up to 3.8, with transition metals' the worst, and 18 bindings with a vacancy by 0.07 eV and up to 0.2, and all three heats at saturation were 0.3 to 0.7 eV too high."}, "notes": ["One atom of Ge took the place of one of Sn in a supercell of 54 atoms that repeats every 13.9 Å, and the atoms were relaxed in the fixed cell.", "No site between the atoms was calculated. Each relaxation kept its starting symmetry, so a lower form with less would have been missed. Zero-point motion and the entropy of vibrations are left out.", "The values leave out spin–orbit coupling."], "caution": "Some of these results are doubtful; see the notes after them.", "values": {"replaces": "Sn", "heat_of_solution_from_its_element_eV": 0.21, "heat_of_solution_at_saturation_eV": 0.21, "change_of_volume_Å3_per_solute_atom": -13.6, "strongest_binding_with_a_neighbouring_vacancy_eV": null}, "structure": {"origin_choice": 2, "cell": {"a": 6.566}, "sites": [["Sn", "8a", 0.125, 0.125, 0.125]], "relaxed_in": "r²SCAN", "starting_structure": "a measured one from the Crystallography Open Database"}, "ground_state": {"method": "r²SCAN", "program": "dft", "energy_above_hull_meV_per_atom": 0, "magnetic_order": "none"}, "notes_on_the_results": {"notes": ["With a vacancy of Sn at 2.84 Å, a check fails. The electrons or holes that it frees crowd the bands of so small a supercell, which can make its energy far too high. So any figure below for the binding energy is only as calculated, and doesn't count as a value.", "Its heat of solution is 0.21 eV, counted from Ge (space group Fd-3m). None of the compounds of Ge that were calculated would form first, so the heat at saturation is the same. The higher that is, the less dissolves.", "Relaxing moves the nearest atoms: 4 Sn by 0.13 Å inwards on average. By the cell's stress and the host's bulk modulus, each atom of Ge would shrink the crystal by 13.6 Å³, or 38% of a mean atom's volume. No moment was put on the solute.", "Its binding energy with a vacancy of Sn at 2.84 Å is −0.20 eV, so they repel. There the Ge moves 0.06 Å towards the empty site. That is counted from the solute and the vacancy in cells of their own, with every cell corrected for its strain.", "Only the neutral solute was calculated. The host's bands only touch or overlap slightly, so the real crystal may have a gap, and a charged solute may then cost less.", "The remaining notes are on the crystal's structure and ground state.", "The ground state's bands, in r²SCAN, touch or overlap only slightly, and that functional can close a real gap."]}, "run_times": {"this_property": ["Choice of a supercell: 7 s on 16 vCPUs (Intel Xeon).", "r²SCAN single point, 3 runs (2 atoms, 15×15×15 k-mesh): 4 to 6 s each on 4 vCPUs (AMD EPYC), summing to 15 s.", "r²SCAN single point, 3 runs (5×5×5 k-mesh): from 63 s (54 atoms) to 2.4 min (53 atoms) on 16 vCPUs (AMD EPYC), summing to 4.5 min.", "r²SCAN relaxation in a fixed cell, 6 runs (2×2×2 k-mesh): from 21 s to 40 s (both of those: 54 atoms, 4 steps) on 16 vCPUs, summing to 2.8 min.", "Together these used 2.0 vCPU-hours.", "Its runs, timed or not, include those on the perfect crystal, but not any shared ones behind its elements' energies and its competing phases."]}}